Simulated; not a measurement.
{"formula": "AuI3", "space_group": "P-1", "property": "Mössbauer parameters", "of": {"nucleus": "197Au"}, "method": {"name": "r²SCAN+rVV10", "program": "dft", "known_error": "Those of linear gold(I) were 11 to 38% too small, and those of square-planar gold(III) up to 1.9 mm/s off, most of all where the measured one is near zero."}, "notes": ["Spin–orbit coupling is left out, which can move the gradients at and beside Au and I. In our tests it moved some heavy elements' by next to nothing, and Bi's in Bi₂Se₃ by over half.", "The remaining notes are on the crystal's structure and ground state.", "Another structure of this formula may hold other molecules, as an isomer does, and then isn't a form of the same compound."], "caution": "The crystal's structure or ground state is in some doubt; see the notes after the results.", "structure": {"cell": {"a": 6.818, "b": 6.986, "c": 7.061, "alpha": 69.49, "beta": 79.16, "gamma": 73.05}, "sites": [["Au", "2i", 0.0092, 0.1636, 0.1722], ["I", "2i", 0.2368, 0.5138, 0.7247], ["I", "2i", 0.2508, 0.8275, 0.0764], ["I", "2i", 0.2832, 0.1475, 0.4008]], "relaxed_in": "r²SCAN+rVV10", "starting_structure": "a calculated one from the Open Quantum Materials Database"}, "values": {"sites": {"Au": {"isomer_shift_mm_per_s": null, "quadrupole_splitting_mm_per_s": -0.53, "Vzz_1e21_V_per_m2": -4.69, "asymmetry": 0.65, "Vzz_axis": "at 18° to its shortest bond (to I)"}}}, "ground_state": {"method": "r²SCAN+rVV10", "program": "dft", "energy_above_hull_meV_per_atom": 7, "magnetic_order": "none"}, "notes_on_the_results": {"notes": ["The parameters are for atoms at rest. Velocities are for the γ ray of 77.3 keV. The splitting has the sign of eQVzz, for the ground level's tabulated quadrupole moment Q of +547 mb (Stone, IAEA, INDC(NDS)-0833, 2021).", "At Au the isomer shift comes out as +0.46 mm/s.", "By Löwdin's projections in the DFT code, Au's d orbitals hold 9.54 electrons, and dxy + dx²−y² − (dxz + dyz)/2 − dz² is +0.19, with z along the axis of Vzz. These counts move charge from anions to cations, so they compare only between sites with like neighbours, and to about 0.03 electron. A positive imbalance makes Vzz more positive, but uneven p orbitals, which aren't counted, often outweigh it.", "The isomer shift is against a source in Pt, from the density at the nucleus by a straight line that is fitted to the measured shifts of 12 sites. It misses those by nearly a fifth of their range, so the shift isn't given as a value.", "The remaining notes are on the crystal's structure and ground state.", "The crystal lies 7 meV per atom above another structure of this formula, one built by analogy with a form of AuBr₃, in space group P2_1/c.", "In r²SCAN+rVV10, a gap as narrow as this crystal's is often half the real one, or less."]}, "run_times": {"this_property": ["r²SCAN+rVV10 single point with electric field gradients (8 atoms, 144 k-points): 53 s on 4 vCPUs (Intel Xeon).", "r²SCAN+rVV10 single point (8 atoms, 144 k-points): 33 s on 16 vCPUs (Intel Xeon).", "Together these used 12 vCPU-minutes."]}}